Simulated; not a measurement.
{"formula": "TlU2O6", "space_group": "Imma", "property": "effective masses", "method": {"name": "r²SCAN+U without spin–orbit coupling or phonons, as the bare bands' conductivity masses, averaged over each edge's carriers at 300 K", "program": "The DFT code and BoltzTraP2 26.3.1"}, "notes": ["A carrier's mass is the harmonic mean over directions.", "The distance to the next band is the least at one k-point, among the states within 0.1 eV of the edge.", "The moments are held in their order, which a real crystal may have lost at 300 K. Another order, even of nearly the same energy, can halve or double a heavy mass.", "Values are capped at 50 mₑ. A heavier mass is only rough, and the interpolation's noise can make it far too light.", "These masses can depend strongly on the U, and with the same U two codes differed by a quarter in one of our tests. Real carriers in such a crystal may hop as small polarons, which are left out.", "In reality an actinide's 5f bands are much changed by spin–orbit coupling and by correlation, which are left out, so the figures for any edge that is made of them are only a rough guide.", "Coordinates of k are in the reciprocal axes of the conventional cell.", "The remaining notes are on the crystal's structure and ground state.", "The ground state's moments on uranium are the spins alone, without the orbital moments that spin–orbit coupling brings. The real moments on uranium, and their order, may be quite different, or they may vanish.", "In our tests on UO₂, CeO₂ and CeF₃, the gap in r²SCAN+U was about 1 to 3 eV too narrow (against the measured gaps in Chen and Kaltsoyannis, J. Phys. Chem. C 126, 11426, 2022; Lukens et al., Chemical Science, 2023; and Itoh et al., Journal of Luminescence, 2009).", "With spin–orbit coupling a gap in r²SCAN+U is usually too narrow, so it needn't be nearer the real one than the gap without.", "r²SCAN+U can choose the wrong magnetic order, or give one to a crystal that really has none.", "With a U, an order of the f orbitals can distort a crystal far more than it really does."], "caution": "Some of these results are doubtful; see the notes after them.", "values": {"electron_mass_mₑ": 24, "electron_masses_by_direction_mₑ": {"along b": 10, "along a": 36, "along c": "over 50"}, "electron_density_of_states_mass_mₑ": 15, "effective_density_of_conduction_states_at_300_K_per_cm3": 1.4e+21, "conduction_bottom_at": "zone-boundary point k = (0.5, 0, 0.5)", "distance_to_the_next_conduction_band_of_its_spin_eV": 0.0, "hole_mass_mₑ": "over 50", "hole_masses_by_direction_mₑ": {"along c": "over 50", "along b": "over 50", "along a": "over 50"}, "hole_density_of_states_mass_mₑ": 28, "effective_density_of_valence_states_at_300_K_per_cm3": 3.7e+21, "valence_top_at": "zone-boundary point k = (0.5, 0, 0.5)", "distance_to_the_next_valence_band_of_its_spin_eV": 0.99}, "structure": {"cell": {"a": 7.884, "b": 7.962, "c": 11.277}, "sites": [["Tl", "4e", 0, 0.25, 0.5522], ["U", "4a", 0, 0, 0], ["U", "4c", 0.25, 0.25, 0.25], ["O", "4e", 0, 0.25, 0.3239], ["O", "4e", 0, 0.25, 0.941], ["O", "16j", 0.188, 0.0613, 0.1204]], "relaxed_in": "r²SCAN+U (U = 1 eV on uranium)", "starting_structure": "a calculated one from the Alexandria database"}, "ground_state": {"method": "r²SCAN+U", "program": "dft", "energy_above_hull_meV_per_atom": 56, "magnetic_order": "antiferromagnetic"}, "notes_on_the_results": {"notes": ["Electrons, whose edge lies at the zone-boundary point k = (0.5, 0, 0.5): 10.4 mₑ along b, 36.5 along a and 440 along c, with a harmonic mean of 23.8. Their density-of-states mass, with all bands and valleys, is 14.5 mₑ. At the edge's own wavevector, the next band of its spin lies 0.14 eV higher. Among the states within 0.1 eV of the edge, that vertical distance falls to zero.", "Holes, whose edge lies at the zone-boundary point k = (0.5, 0, 0.5): 450 mₑ along c, 620 along b and 860 along a, with a harmonic mean of 600. Their density-of-states mass, with all bands and valleys, is 27.9 mₑ. At the edge's own wavevector, the next band of its spin lies 1.15 eV lower. Among the states within 0.1 eV of the edge, that vertical distance falls to about 0.99 eV.", "The gap of these bands, 1.48 eV, is well under HSE06's, 2.88, so their edges may be other states than the real ones, or have other shapes.", "The remaining notes are on the crystal's structure and ground state.", "The crystal's relaxation moved far from the starting structure.", "The crystal's relaxation began in space group Fd-3m with 18 atoms in the primitive cell, and didn't keep that symmetry."], "on_the_method": {"known_error": "We have no test on magnets or on bands as narrow as its electrons' and holes', whose masses depend strongly on the functional and the U, and whose real carriers often hop as small polarons."}}, "run_times": {"this_property": ["r²SCAN+U single point with band energies, 4 runs (18 atoms, 5×5×5 k-mesh, spin-polarised): from 73 s (bands at 46 k-points) to 2.8 min (bands at 320 k-points) on 16 vCPUs (Intel Xeon), summing to 8.3 min.", "BoltzTraP2, band interpolation and Boltzmann transport (18 atoms, 12 bands, 182 irreducible k-points): 5 s on 4 vCPUs (Intel Xeon).", "Together these used 2.2 vCPU-hours."]}}